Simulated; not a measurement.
{"formula": "V2CoIr9", "space_group": "P4/mmm", "property": "altermagnetism and spin splitting", "method": {"name": "r²SCAN", "program": "dft", "known_error": "Its classing of a given order agreed with a second analysis for all 137 antiferromagnets in our tests, so it is as sure as the calculated order and structure."}, "notes": ["In the calculated order, spins are parallel out to 10.75 Å, and opposed in 1/3 of the Co–Co pairs at 11.41 Å and in half at 12.03 Å. The real crystal's pattern can be another.", "The values leave out spin–orbit coupling.", "The remaining notes are on the crystal's structure and ground state.", "r²SCAN puts the magnetic metals Cr, Fe and Co too low in energy beside many of their compounds, so one that has been made can seem unstable, most of all where that element is among its competing phases.", "r²SCAN can give a metal moments that are too large, or that the real one lacks, and can choose the wrong order."], "structure": {"cell": {"a": 3.802, "c": 11.411}, "sites": [["V", "2g", 0, 0, 0.3295], ["Co", "1a", 0, 0, 0], ["Ir", "1c", 0.5, 0.5, 0], ["Ir", "2e", 0, 0.5, 0.5], ["Ir", "2h", 0.5, 0.5, 0.3338], ["Ir", "4i", 0, 0.5, 0.1686]], "relaxed_in": "r²SCAN", "starting_structure": "a calculated one from the Alexandria database"}, "values": {"is_altermagnet": false, "largest_spin_moment_within_a_sphere_μB": 2.12}, "ground_state": {"method": "r²SCAN", "program": "dft", "energy_above_hull_meV_per_atom": 23, "magnetic_order": "antiferromagnetic"}, "notes_on_the_results": {"notes": ["It isn't an altermagnet, since a translation takes one spin's atoms to the other's, which makes the two spins' bands the same at every k-point. None of the orders that were searched is one."]}}